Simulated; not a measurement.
{"material": "amorphous SiO₂/largely crystalline HfO₂ with an oxide layer of 75% Ta and 25% Sc", "family": "dipole layers between amorphous silica and largely crystalline hafnia", "design": {"dopant": "Sc", "codopant": "Ta", "share": 75}, "added_cations_1e14_per_cm2": {"Sc": 1.81, "Ta": 5.44}, "method": "Learned potentials made this structure. NEP89 quenched the two films, and PET-MAD relaxed them, and then, with every mass set to 25 u, melted the middle of the stack at 5000 K, held it at 3200 K for 4.5 ps, cooled it to 1400 K in 9 ps and then to 100 K, and relaxed it. r²SCAN at 500 eV (PAW, Γ point, dipole correction) then relaxed it for up to 12 steps, towards 0.12 eV/Å. Atoms tagged 0 stayed where the potentials put them, and those tagged 2 moved as one body. The undoped stacks' and crystalline oxides' values were calculated beforehand in the DFT code, with the same PAW files. A threshold shift is the vacuum step of a blank, which is the same stack with a layer of HfO₂, less this stack's.", "check_against_measurements": "This method missed its check: for six elements, differences between mean shifts were 0.32 V off, where 0.25 was allowed and predicting no change gives 0.44. That supports a large change's direction, and not its size. The other quantities are unchecked. Measured with Sc alone, in other stacks: −0.05 V for a whole film of its oxide, with fixed charge taken out (Adachi et al., ECS Transactions 11(4), 157, 2007).", "limits": "There is no silicon channel, gate metal or fixed charge, and the layer was put at the interface by hand. The potentials have no explicit long-range electrostatics. PET-MAD's energies favour large dipoles more than r²SCAN's do, so it probably exaggerates differences between layers. The slab's free faces can set its gap. The melt's height is fixed by an assumed volume for each oxide, which the added thickness mostly repeats.", "note": "This is one small glass. Its step scatters from glass to glass by 0.6 to 1.2 V, depending on the layer, so only the mean of many is a prediction. A state's shares are as the DFT code divides it among the atoms, and another division would give other shares.", "zero_of_the_shifts": "The blank only adds HfO₂ to HfO₂, which should shift nothing, yet its vacuum step lies 0.26 ± 0.05 V from that of the stack with no layer, for an unknown cause. So the zero of these shifts is unsure by about that much, and those from the blank were mostly more negative than the measured ones. This layer's mean shift is negative from the blank and positive from the stack with no layer, so the calculation doesn't show which way it moves a threshold.", "threshold_shift_of_all_cells_V": {"mean": -0.075, "standard_error": 0.071, "cells": 124, "mean_from_the_stack_with_no_layer": 0.193}, "r2SCAN": {"vacuum_step_hafnia_less_silica_eV": -1.74, "slab_gap_eV": 4.216, "highest_filled_state_shares": {"Si": 0.0, "O": 0.95, "Hf": 0.03, "Ta": 0.02, "Sc": 0.0}, "lowest_empty_state_shares": {"Si": 0.0, "O": 0.34, "Hf": 0.11, "Ta": 0.37, "Sc": 0.17}, "threshold_shift_V": -0.112, "largest_force_left_eV_per_angstrom": 0.079, "dopants": {"Sc": {"effective_coordination_number": 4.91, "oxygen_bond_angstrom": 2.082, "share_of_its_oxygens_on_Si": 0.0, "share_of_its_oxygens_on_Hf": 0.8}, "Ta": {"effective_coordination_number": 4.79, "oxygen_bond_angstrom": 1.927, "share_of_its_oxygens_on_Si": 0.23, "share_of_its_oxygens_on_Hf": 0.41}}, "Si_O_Si_bridges": 45, "oxygens_on_one_Si": 6, "O_O_bonds": 0}, "structure_from_the_learned_potentials": {"cell_angstrom": [10.5, 10.5, 29.0], "elements": "Si Si Si O O O O O Si O O O O O O O O O Si O Si O O O Si O O O O O Si O Si O O Si Si O Si Si Si O O O Si O O O Si O O Si O Si Si O O O O O O O O Si O O O Si Si O Si Si Hf O O Hf Hf O Hf O O O O O O Hf O Hf O Hf Hf O O Hf Hf O O O O Hf O O Hf O O O O Hf Hf Hf O Hf O O O O O Hf O O O O O Hf O Hf Hf O Hf O O O Hf O Hf O O O O O Hf O O O O O Ta O Ta Sc O O O O O Sc O Ta O O Ta Ta O O O O Ta O O O", "tags": "10100011001001011011010010101011010110001111011001101101000110010101100012212221222112122222121212221112112111221111212111212122111122222121112111111111111111111111111111", "positions_angstrom": [[5.263, 9.437, 10.355], [5.356, 6.507, 5.658], [5.572, 1.518, 8.972], [4.18, 5.397, 5.497], [1.628, 4.806, 5.425], [1.114, 8.47, 7.592], [4.876, 1.102, 12.787], [4.884, 2.186, 10.261], [8.049, 5.33, 5.87], [6.78, 2.412, 8.322], [4.8, 8.568, 19.009], [6.089, 2.103, 5.806], [2.906, 4.525, 7.721], [2.792, 2.321, 11.875], [0.042, 10.028, 5.793], [9.836, 4.123, 11.805], [2.979, 5.424, 12.328], [6.75, 5.894, 5.064], [3.012, 5.566, 8.989], [5.774, 9.379, 11.891], [1.043, 8.726, 6.0], [5.518, 8.036, 9.57], [2.514, 9.02, 5.44], [9.442, 9.755, 8.126], [0.268, 2.003, 9.219], [4.476, 9.098, 7.344], [3.645, 9.705, 10.231], [7.927, 3.803, 6.378], [2.028, 10.242, 12.166], [8.487, 1.21, 6.575], [9.734, 3.84, 10.222], [1.077, 1.154, 10.312], [0.017, 8.71, 8.75], [0.468, 6.341, 12.347], [3.513, 2.834, 5.784], [1.573, 1.264, 11.861], [9.799, 5.352, 12.907], [0.571, 7.324, 5.339], [4.574, 1.642, 6.157], [4.758, 7.742, 8.178], [4.401, 2.28, 11.801], [9.244, 2.301, 9.832], [6.062, 0.071, 9.514], [4.951, 3.734, 12.272], [0.358, 5.767, 5.778], [0.691, 3.568, 9.45], [0.922, 9.082, 10.034], [5.62, 6.753, 7.24], [9.351, 6.058, 8.304], [1.744, 5.843, 10.0], [8.923, 4.974, 9.42], [4.083, 9.208, 5.763], [4.222, 5.146, 10.031], [1.861, 6.322, 11.559], [9.804, 0.37, 6.997], [9.655, 7.408, 9.12], [4.896, 7.964, 5.039], [0.142, 5.61, 7.399], [4.504, 1.344, 7.762], [6.829, 0.309, 17.051], [0.532, 1.66, 13.001], [0.369, 1.413, 7.702], [4.37, 0.25, 5.339], [4.453, 5.16, 11.661], [9.456, 5.36, 5.043], [2.541, 7.785, 11.614], [3.315, 7.041, 8.344], [2.26, 9.217, 10.942], [5.391, 10.14, 13.299], [8.207, 6.273, 7.19], [3.06, 4.377, 6.098], [7.349, 2.369, 6.786], [6.389, 7.493, 18.482], [9.896, 5.217, 23.905], [6.399, 8.024, 23.96], [8.262, 10.499, 19.856], [1.149, 9.175, 23.53], [9.898, 10.467, 23.906], [8.146, 3.924, 23.534], [2.666, 5.78, 15.943], [1.148, 7.705, 22.139], [1.146, 5.18, 21.947], [2.896, 5.217, 23.901], [4.385, 3.553, 17.837], [9.264, 9.58, 14.888], [2.898, 1.341, 22.431], [1.339, 3.802, 18.083], [8.15, 9.174, 23.534], [6.394, 2.774, 23.961], [6.397, 1.338, 22.436], [1.147, 3.925, 23.529], [8.145, 2.453, 22.148], [9.096, 9.197, 17.278], [2.898, 6.591, 22.431], [8.14, 5.008, 19.868], [4.656, 10.43, 21.948], [2.681, 9.121, 20.014], [2.898, 8.027, 23.956], [4.653, 5.181, 21.949], [4.648, 3.925, 23.531], [4.41, 1.03, 18.289], [2.96, 6.301, 20.208], [1.071, 10.259, 19.737], [8.148, 7.704, 22.145], [9.927, 9.127, 19.926], [6.783, 3.031, 16.486], [8.147, 5.178, 21.951], [0.728, 5.243, 16.302], [9.847, 7.626, 18.509], [2.859, 2.399, 18.635], [4.65, 7.705, 22.143], [9.895, 1.339, 22.434], [1.086, 6.354, 18.322], [8.194, 1.739, 18.723], [9.461, 4.296, 17.071], [6.327, 6.236, 20.296], [8.147, 10.428, 21.951], [6.259, 1.996, 18.109], [6.397, 5.215, 23.908], [10.029, 1.157, 20.283], [2.854, 1.133, 20.307], [8.17, 6.339, 18.371], [1.146, 10.43, 21.947], [10.056, 2.459, 18.324], [9.901, 8.026, 23.957], [4.462, 10.272, 19.886], [4.651, 9.175, 23.532], [1.145, 2.454, 22.14], [1.188, 5.034, 19.83], [4.881, 6.399, 14.813], [6.302, 0.836, 20.2], [9.915, 6.369, 20.307], [6.399, 6.588, 22.435], [4.648, 2.455, 22.142], [9.897, 6.59, 22.433], [6.398, 10.465, 23.91], [2.899, 10.467, 23.9], [5.539, 6.248, 12.154], [2.896, 2.777, 23.955], [6.505, 10.473, 14.41], [4.695, 4.899, 19.754], [3.586, 8.327, 16.705], [9.898, 2.776, 23.958], [9.841, 3.892, 19.796], [1.033, 0.275, 15.58], [4.263, 9.158, 14.011], [0.223, 9.041, 15.963], [6.485, 3.781, 19.468], [3.423, 7.781, 15.028], [4.469, 5.076, 16.372], [7.189, 5.136, 15.05], [8.914, 2.656, 14.235], [10.065, 5.058, 14.498], [7.142, 8.069, 14.194], [9.485, 1.891, 16.452], [2.884, 7.728, 18.589], [8.319, 5.987, 12.774], [0.193, 1.838, 14.887], [1.584, 8.171, 14.805], [1.217, 3.231, 15.452], [7.491, 9.544, 15.823], [8.314, 3.695, 15.64], [4.76, 6.094, 18.075], [1.076, 8.946, 17.903], [2.962, 3.782, 20.084], [7.427, 8.797, 19.462], [6.698, 6.426, 13.698], [1.192, 1.228, 18.286], [6.629, 8.098, 16.625], [10.298, 7.101, 16.389]]}, "structure_after_r2SCAN": {"cell_angstrom": [10.5, 10.5, 29.0], "elements": "Si Si Si O O O O O Si O O O O O O O O O Si O Si O O O Si O O O O O Si O Si O O Si Si O Si Si Si O O O Si O O O Si O O Si O Si Si O O O O O O O O Si O O O Si Si O Si Si Hf O O Hf Hf O Hf O O O O O O Hf O Hf O Hf Hf O O Hf Hf O O O O Hf O O Hf O O O O Hf Hf Hf O Hf O O O O O Hf O O O O O Hf O Hf Hf O Hf O O O Hf O Hf O O O O O Hf O O O O O Ta O Ta Sc O O O O O Sc O Ta O O Ta Ta O O O O Ta O O O", "tags": "10100011001001011011010010101011010110001111011001101101000110010101100012212221222112122222121212221112112111221111212111212122111122222121112111111111111111111111111111", "positions_angstrom": [[5.262, 9.454, 10.298], [5.356, 6.507, 5.658], [5.57, 1.532, 8.958], [4.18, 5.397, 5.497], [1.628, 4.806, 5.425], [1.114, 8.47, 7.592], [4.798, 1.171, 12.718], [4.881, 2.227, 10.228], [8.049, 5.33, 5.87], [6.78, 2.412, 8.322], [4.696, 8.595, 18.688], [6.089, 2.103, 5.806], [2.906, 4.525, 7.721], [2.759, 2.424, 11.82], [0.042, 10.028, 5.793], [9.783, 4.147, 11.726], [2.932, 5.452, 12.287], [6.75, 5.894, 5.064], [2.977, 5.573, 8.966], [5.774, 9.444, 11.823], [1.043, 8.726, 6.0], [5.534, 8.042, 9.552], [2.514, 9.02, 5.44], [9.442, 9.755, 8.126], [0.299, 2.021, 9.188], [4.476, 9.098, 7.344], [3.64, 9.688, 10.168], [7.927, 3.803, 6.378], [2.069, 10.31, 12.109], [8.487, 1.21, 6.575], [9.704, 3.82, 10.161], [1.215, 1.162, 10.17], [0.017, 8.71, 8.75], [0.417, 6.376, 12.282], [3.513, 2.834, 5.784], [1.598, 1.309, 11.738], [9.688, 5.418, 12.74], [0.571, 7.324, 5.339], [4.574, 1.642, 6.157], [4.758, 7.742, 8.178], [4.369, 2.359, 11.746], [9.278, 2.26, 9.817], [6.07, 0.086, 9.474], [4.933, 3.799, 12.246], [0.358, 5.767, 5.778], [0.677, 3.595, 9.415], [0.91, 9.088, 10.04], [5.62, 6.753, 7.24], [9.351, 6.058, 8.304], [1.708, 5.892, 9.964], [8.879, 4.944, 9.368], [4.083, 9.208, 5.763], [4.169, 5.108, 9.991], [1.823, 6.361, 11.519], [9.804, 0.37, 6.997], [9.663, 7.4, 9.126], [4.896, 7.964, 5.039], [0.142, 5.61, 7.399], [4.504, 1.344, 7.762], [6.788, 0.3, 16.908], [0.408, 1.683, 12.722], [0.369, 1.413, 7.702], [4.37, 0.25, 5.339], [4.401, 5.196, 11.601], [9.456, 5.36, 5.043], [2.519, 7.818, 11.632], [3.315, 7.041, 8.344], [2.264, 9.242, 10.916], [5.344, 10.221, 13.192], [8.207, 6.273, 7.19], [3.06, 4.377, 6.098], [7.349, 2.369, 6.786], [6.274, 7.51, 18.17], [9.785, 5.244, 23.529], [6.288, 8.051, 23.584], [8.136, 10.529, 19.451], [1.038, 9.202, 23.154], [9.787, 10.494, 23.53], [8.036, 3.952, 23.158], [2.562, 5.81, 15.623], [1.037, 7.732, 21.763], [1.035, 5.208, 21.571], [2.786, 5.244, 23.525], [4.269, 3.606, 17.496], [9.211, 9.706, 14.608], [2.787, 1.368, 22.055], [1.234, 3.851, 17.736], [8.039, 9.201, 23.158], [6.284, 2.802, 23.585], [6.286, 1.365, 22.06], [1.036, 3.952, 23.153], [8.034, 2.481, 21.772], [9.019, 9.269, 16.988], [2.788, 6.618, 22.055], [8.031, 5.015, 19.499], [4.545, 10.458, 21.572], [2.58, 9.16, 19.668], [2.788, 8.054, 23.58], [4.542, 5.208, 21.573], [4.537, 3.952, 23.155], [4.294, 1.073, 17.92], [2.852, 6.328, 19.847], [0.967, 10.286, 19.37], [8.037, 7.731, 21.769], [9.823, 9.167, 19.58], [6.661, 3.067, 16.142], [8.036, 5.205, 21.575], [0.626, 5.259, 16.047], [9.719, 7.651, 18.184], [2.75, 2.428, 18.274], [4.539, 7.732, 21.767], [9.784, 1.366, 22.058], [0.977, 6.386, 17.98], [8.072, 1.871, 18.434], [9.341, 4.312, 16.82], [6.222, 6.25, 19.939], [8.036, 10.456, 21.575], [6.146, 2.05, 17.762], [6.286, 5.242, 23.532], [9.914, 1.183, 19.904], [2.747, 1.167, 19.938], [8.059, 6.359, 18.024], [1.035, 10.457, 21.571], [9.939, 2.495, 18.02], [9.79, 8.054, 23.581], [4.359, 10.316, 19.514], [4.54, 9.202, 23.156], [1.034, 2.481, 21.764], [1.083, 5.061, 19.481], [4.814, 6.502, 14.575], [6.19, 0.867, 19.842], [9.808, 6.406, 19.944], [6.288, 6.616, 22.059], [4.537, 2.483, 21.766], [9.786, 6.617, 22.057], [6.287, 10.492, 23.534], [2.788, 10.495, 23.524], [5.467, 6.335, 11.985], [2.785, 2.804, 23.579], [6.46, 10.591, 14.28], [4.576, 4.919, 19.396], [3.461, 8.367, 16.41], [9.787, 2.804, 23.582], [9.758, 3.931, 19.49], [0.98, 0.321, 15.299], [4.2, 9.253, 13.859], [0.162, 9.08, 15.66], [6.36, 3.82, 19.123], [3.317, 7.824, 14.737], [4.382, 5.098, 16.034], [7.068, 5.185, 14.786], [8.772, 2.658, 13.938], [9.832, 5.079, 14.331], [7.131, 8.183, 13.956], [9.347, 1.928, 16.153], [2.785, 7.754, 18.266], [8.244, 6.092, 12.519], [0.06, 1.834, 14.602], [1.477, 8.214, 14.489], [1.048, 3.268, 15.13], [7.457, 9.582, 15.598], [8.231, 3.73, 15.333], [4.652, 6.129, 17.73], [0.982, 8.984, 17.577], [2.848, 3.803, 19.735], [7.344, 8.788, 19.149], [6.651, 6.532, 13.493], [1.083, 1.274, 17.936], [6.557, 8.129, 16.338], [10.185, 7.152, 16.08]]}, "run_times": ["melt and quench of 2 cells with the learned potential PET-MAD, 64 runs (170 atoms): 2,195 to 5,505 s each on 4 vCPUs (AMD EPYC, Intel Xeon).", "r²SCAN relaxation, 126 runs (170 atoms): 146 to 971 s each on 16 vCPUs (AMD EPYC, Intel Xeon).", "HSE06 single point, 4 runs (170 atoms): 446 to 531 s each on 16 vCPUs (AMD EPYC)."]}